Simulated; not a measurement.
{"formula": "BaGe4O9", "space_group": "P321", "property": "spontaneous polarisation and its reversal", "method": {"name": "the symmetry of the structure as r²SCAN relaxed it, within 0.03 Å", "program": "dft", "known_error": "A shallow polar well can be lost in this method, as that of SbSI, a real ferroelectric, was in our tests."}, "notes": ["The remaining notes are on the crystal's structure and ground state.", "The gap in r²SCAN is typically 20 to 30% too narrow, by our tests."], "values": {"spontaneous_polarisation_μC_per_cm2": 0}, "structure": {"cell": {"a": 11.649, "c": 4.755}, "sites": [["Ba", "3e", 0.332, 0, 0], ["Ge", "1a", 0, 0, 0], ["Ge", "2d", "1/3", "2/3", 0.1011], ["Ge", "3f", 0.821, 0, 0.5], ["Ge", "6g", 0.1498, 0.6625, 0.5916], ["O", "3f", 0.5179, 0, 0.5], ["O", "6g", 0.0636, 0.1519, 0.2352], ["O", "6g", 0.1115, 0.7868, 0.6916], ["O", "6g", 0.182, 0.5885, 0.8753], ["O", "6g", 0.2501, 0.5137, 0.3256]], "relaxed_in": "r²SCAN", "starting_structure": "a calculated one from the Materials Project"}, "ground_state": {"method": "r²SCAN", "program": "dft", "energy_above_hull_meV_per_atom": 0, "magnetic_order": "none"}, "notes_on_the_results": {"notes": ["The polar starting structure relaxes into one that isn't polar, and so has nothing to reverse.", "The remaining notes are on the crystal's structure and ground state.", "The crystal's relaxation began in space group P3 with 42 atoms in the primitive cell, and ended within 0.03 Å of the higher symmetry of space group P321."]}}